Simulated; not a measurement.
{"material": "amorphous Al₅₅Na₂₇Zr₁₈ oxide", "family": "silicate glasses and oxynitrides", "design": {"base": "Al", "second": "Zr", "second_percent": 18, "third": "Na", "third_percent": 27, "fourth": null, "fourth_percent": 0, "nitrogen": 0}, "nominal_atomic_percent": {"Al": 23.71, "Na": 11.64, "O": 56.9, "Zr": 7.76}, "method": "One cell of this glass, which learned potentials quenched from the melt and DFT then relaxed. One cell's values scatter about the glass's. Springs kept the hot anions from pairing. So fast a quench leaves more disorder than a real glass has, and the composition may really crystallise or unmix. VASP then calculated the cells in r²SCAN+rVV10 at one k-point, without spin. A cell counts as relaxed if no force is over 0.15 eV/Å. A learned potential proposes how the ions follow a strain or a field, and directions in which it slides are pinned. That can leave one cell's modulus a fifth too high. The moduli are Voigt's averages, an upper bound. Neighbours are counted within 1.32 times the cation's usual distance to its three nearest anions, and their means are over the cations. The mean bond length averages each kind of bond's median. The formation energy is from the elements' crystals and molecules, whose runs had their own cutoff and k-meshes, with no correction. The electrons' responses are plain r²SCAN's. The spectrum is of independent electrons on a finer mesh, with the empty bands raised by HSE06's shift. Tauc's line is fitted where α is 30,000 to 200,000 per cm, and no gap is given where it ends well below the cells' lowest transitions. The index is at 633 nm, from ε∞ in a finite field, with that spectrum's dispersion.", "check_against_measurements": {"summary": "Against measurements on dense films and bulk glasses of oxides and oxynitrides, this method's mean error, and its root-mean-square error in a change, were: density 1% low and 5% (45 cases); Young's modulus 18% low and 21% (29 cases); index 1% high and 3% (34 cases); dielectric constant κ 3% low and 37% (76 cases); Tauc gap 13% low and 23% (31 cases, and 1 with no value). Over amorphous materials of all sorts, they were 1% high and 2% for 50 bond lengths, and 1% high and 13% for 53 coordination numbers. No formation energy or thermal conductivity was compared.", "properties": {"density": {"bar": "met", "least_change_taken_as_resolved": "12%"}, "Young's modulus": {"bar": "missed, with an error in a change of 21% (23% among films), against a bar of 11% and 64% for predicting no change", "least_change_taken_as_resolved": "26%"}, "refractive index": {"bar": "missed, with an error in a change of 4.1% among films, against a bar of 3.5% and 19% for predicting no change", "least_change_taken_as_resolved": "7%"}, "dielectric constant κ": {"bar": "missed, with an error in a change of 37% (45% among films), against a bar of 15% and 90% for predicting no change", "least_change_taken_as_resolved": "57%"}, "Tauc gap": {"bar": "missed, with an error in a change of 23%, against a bar of 9% and 39% for predicting no change", "least_change_taken_as_resolved": "26%"}, "mean bond length": {"bar": "missed, with an error in a change of 2.7% among films, against a bar of 2% and 22% for predicting no change", "least_change_taken_as_resolved": "4%"}, "mean coordination number": {"bar": "missed, with an error in a change of 13% (15% among films), against a bar of 10% and 69% for predicting no change", "least_change_taken_as_resolved": "17%"}}}, "atoms_in_the_cell": {"Al": 25, "Na": 11, "O": 59, "Zr": 8}, "density_g_per_cm3": 3.227, "youngs_modulus_gpa": 94.271, "mean_coordination": 4.841, "mean_bond_length_angstrom": 2.038, "formation_energy_ev_per_atom": -3.097, "bulk_modulus_gpa": 62.709, "shear_modulus_gpa": 37.725, "failures": [], "structure_from_the_learned_potential": {"cubic_cell_side_angstrom": 11.011, "positions_angstrom": {"Al": [[0.421, 10.857, 8.542], [1.419, 9.05, 4.79], [9.535, 5.614, 1.56], [10.761, 2.615, 7.833], [4.656, 4.393, 3.797], [8.239, 9.329, 10.765], [5.573, 7.334, 4.139], [4.551, 1.518, 8.232], [0.49, 1.875, 10.878], [2.967, 6.974, 3.864], [2.163, 0.457, 6.67], [3.794, 5.962, 1.415], [8.085, 3.985, 7.741], [8.996, 6.333, 9.754], [5.779, 2.656, 2.256], [10.545, 5.472, 7.054], [9.178, 9.34, 8.171], [7.533, 3.818, 10.899], [5.48, 8.553, 1.441], [5.806, 5.453, 6.235], [2.44, 8.79, 1.742], [0.357, 9.925, 0.439], [1.178, 8.058, 7.716], [0.065, 6.533, 4.146], [3.185, 2.503, 2.568]], "Na": [[6.663, 5.717, 1.55], [5.506, 2.411, 5.719], [0.488, 3.872, 4.534], [5.953, 0.317, 0.529], [5.528, 6.422, 9.756], [8.698, 1.378, 5.472], [1.287, 4.666, 1.425], [2.86, 4.021, 7.056], [1.387, 6.573, 10.224], [8.663, 8.851, 2.79], [4.476, 10.178, 4.345]], "O": [[1.194, 10.186, 2.003], [6.73, 6.432, 5.035], [3.334, 5.252, 10.85], [4.193, 7.413, 5.203], [10.908, 9.219, 7.858], [8.723, 8.139, 9.449], [10.78, 5.46, 2.775], [9.94, 5.77, 5.387], [10.478, 2.47, 9.572], [7.403, 10.583, 9.761], [0.439, 6.56, 7.993], [5.091, 6.982, 0.848], [2.176, 10.408, 8.145], [9.705, 9.629, 0.618], [1.524, 10.829, 5.072], [6.395, 4.167, 3.293], [9.039, 2.507, 7.394], [5.204, 6.368, 7.56], [4.558, 2.525, 3.693], [10.737, 1.57, 1.439], [2.056, 8.353, 6.256], [1.698, 6.041, 4.576], [5.9, 3.625, 0.662], [4.541, 6.145, 3.221], [8.729, 4.028, 1.304], [7.0, 9.084, 0.878], [9.02, 3.243, 3.946], [4.259, 1.828, 1.329], [10.984, 8.292, 4.178], [2.639, 7.906, 8.722], [5.775, 8.713, 3.176], [1.647, 8.776, 0.026], [4.449, 0.225, 9.432], [3.975, 9.456, 0.949], [4.884, 9.693, 6.571], [6.296, 1.175, 7.792], [4.153, 3.05, 8.926], [6.989, 1.434, 2.491], [5.002, 8.711, 9.052], [10.204, 6.163, 0.026], [8.38, 6.372, 2.734], [3.458, 4.259, 2.258], [1.933, 2.776, 0.21], [2.703, 8.783, 3.583], [7.599, 5.597, 10.501], [9.118, 5.367, 8.169], [9.638, 11.011, 8.711], [1.683, 2.233, 3.372], [0.422, 3.954, 6.981], [7.35, 3.354, 9.171], [8.09, 1.942, 0.116], [7.824, 9.531, 7.13], [7.17, 4.303, 6.313], [0.666, 1.196, 7.342], [2.459, 6.976, 1.974], [4.513, 4.522, 5.526], [9.672, 0.642, 3.623], [3.587, 1.435, 6.749], [0.818, 0.188, 10.291]], "Zr": [[6.177, 10.124, 8.059], [3.85, 3.344, 10.834], [8.17, 5.031, 4.243], [8.841, 2.105, 2.225], [4.04, 7.963, 7.143], [0.542, 0.62, 3.226], [8.251, 1.43, 9.236], [3.313, 9.583, 9.838]]}}, "structure_relaxed_by_dft": {"cubic_cell_side_angstrom": 11.021, "positions_angstrom": {"Al": [[0.407, 10.948, 8.602], [1.389, 9.043, 4.79], [9.542, 5.639, 1.557], [10.887, 2.714, 7.919], [4.625, 4.33, 3.756], [8.233, 9.339, 10.809], [5.544, 7.299, 4.162], [4.504, 1.472, 8.221], [0.669, 1.914, 10.984], [2.946, 6.954, 3.853], [2.117, 0.436, 6.675], [3.791, 5.949, 1.405], [8.101, 4.014, 7.776], [9.032, 6.376, 9.751], [5.786, 2.621, 2.227], [10.54, 5.523, 7.028], [9.176, 9.433, 8.236], [7.578, 3.837, 10.869], [5.472, 8.52, 1.456], [5.801, 5.365, 6.242], [2.422, 8.789, 1.746], [0.348, 9.963, 0.465], [1.143, 8.137, 7.74], [0.03, 6.542, 4.135], [3.105, 2.477, 2.34]], "Na": [[6.675, 5.689, 1.549], [5.428, 2.291, 5.613], [0.505, 3.884, 4.497], [5.904, 0.224, 0.57], [5.588, 6.452, 9.754], [8.86, 1.519, 5.534], [1.299, 4.749, 1.36], [2.846, 4.007, 7.003], [1.361, 6.57, 10.191], [8.642, 8.872, 2.813], [4.419, 10.131, 4.367]], "O": [[1.204, 10.2, 2.019], [6.697, 6.394, 5.063], [3.295, 5.232, 10.841], [4.149, 7.389, 5.21], [10.898, 9.311, 7.934], [8.735, 8.181, 9.478], [10.799, 5.474, 2.755], [9.907, 5.802, 5.368], [0.039, 2.778, 9.636], [7.354, 10.552, 9.788], [0.375, 6.643, 7.98], [5.099, 6.95, 0.84], [2.146, 10.43, 8.18], [9.699, 9.676, 0.641], [1.482, 10.816, 5.087], [6.387, 4.132, 3.28], [9.124, 2.55, 7.583], [5.156, 6.284, 7.557], [4.498, 2.486, 3.578], [10.774, 1.591, 1.446], [2.03, 8.387, 6.275], [1.662, 6.054, 4.585], [5.942, 3.665, 0.626], [4.521, 6.123, 3.233], [8.727, 4.058, 1.304], [6.996, 9.064, 0.908], [9.043, 3.267, 3.947], [4.403, 1.812, 1.237], [10.956, 8.301, 4.181], [2.604, 7.912, 8.735], [5.736, 8.679, 3.193], [1.62, 8.791, 0.034], [4.452, 0.165, 9.407], [3.972, 9.428, 0.949], [4.887, 9.623, 6.567], [6.264, 1.152, 7.811], [4.065, 2.992, 8.919], [7.044, 1.43, 2.403], [4.985, 8.659, 9.053], [10.22, 6.198, 0.029], [8.379, 6.381, 2.742], [3.512, 4.263, 2.199], [2.134, 2.64, 0.624], [2.674, 8.766, 3.588], [7.639, 5.617, 10.487], [9.126, 5.399, 8.172], [9.626, 0.103, 8.806], [1.713, 2.217, 3.389], [0.417, 4.013, 6.915], [7.251, 3.387, 9.144], [8.189, 2.008, 0.007], [7.839, 9.598, 7.17], [7.21, 4.256, 6.31], [0.646, 1.226, 7.347], [2.457, 6.972, 1.962], [4.526, 4.44, 5.501], [9.685, 0.692, 3.638], [3.576, 1.368, 6.726], [0.846, 0.225, 10.345]], "Zr": [[6.135, 10.074, 8.067], [3.974, 3.37, 10.834], [8.151, 5.03, 4.242], [8.882, 2.128, 2.207], [4.012, 7.9, 7.152], [0.554, 0.638, 3.251], [8.062, 1.404, 9.169], [3.287, 9.557, 9.848]]}}, "run_times": ["melt and quench on the learned potential PET-MAD-S 1.6 (with VASP's single points, to correct its pressure), 6 runs (102 to 103 atoms): 2,884 to 7,005 s each on 4 vCPUs (AMD EPYC, Intel Xeon).", "r²SCAN+rVV10 relaxation in VASP, 6 runs (102 to 103 atoms): 680 to 1,694 s each on 16 vCPUs (AMD EPYC, Intel Xeon).", "r²SCAN response to a field in VASP, 4 runs (102 atoms): 1,024 to 1,764 s each on 16 vCPUs (AMD EPYC, Intel Xeon).", "r²SCAN+rVV10 force constants in VASP, 4 runs (102 atoms): 779 to 1,312 s each on 16 vCPUs (AMD EPYC, Intel Xeon).", "r²SCAN+rVV10 elastic constants in VASP, 6 runs (102 to 103 atoms): 1,297 to 2,092 s each on 16 vCPUs (AMD EPYC, Intel Xeon).", "HSE06 levels in VASP, 4 runs (102 atoms): 119 to 233 s each on 16 vCPUs (Intel Xeon).", "r²SCAN optical spectrum in VASP, 4 runs (102 atoms): 456 to 667 s each on 16 vCPUs (AMD EPYC, Intel Xeon)."]}